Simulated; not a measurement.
{"formula": "NbS2", "space_group": "R-3m", "property": "electric field gradients and quadrupole couplings", "method": {"name": "r²SCAN+rVV10", "program": "dft", "known_error": "In our tests on 74 crystals, 83 quadrupole couplings of various elements lay typically 10% from the measured ones, and within 25% four times in five, though small ones can be far off."}, "notes": ["The gradients are for atoms at rest. Vzz is the tensor's principal value of largest size. A coupling is the size of eQVzz/h, for the isotope's tabulated quadrupole moment Q (Stone, IAEA, INDC(NDS)-0833, 2021)."], "caution": "Some of these results are doubtful; see the notes after them.", "structure": {"cell": {"a": 3.373, "c": 18.238}, "sites": [["Nb", "3a", 0, 0, 0], ["S", "6c", 0, 0, 0.2495]], "relaxed_in": "r²SCAN+rVV10", "starting_structure": "a calculated one from the Materials Project"}, "values": {"sites": {"Nb": {"Vzz_1e21_V_per_m2": -6.97, "asymmetry": 0.0, "Vzz_axis": "along c", "isotope": "93Nb", "quadrupole_coupling_size_MHz": 53.9, "highest_NQR_line_MHz": 8.99}, "S": {"Vzz_1e21_V_per_m2": -1.57, "asymmetry": 0.0, "isotope": "33S", "quadrupole_coupling_size_MHz": 2.63, "highest_NQR_line_MHz": 1.32}}}, "ground_state": {"method": "r²SCAN+rVV10", "program": "dft", "energy_above_hull_meV_per_atom": 50, "magnetic_order": "none"}, "notes_on_the_results": {"notes": ["By Löwdin's projections, Nb's d orbitals hold 3.98 electrons, and dxy + dx²−y² − (dxz + dyz)/2 − dz² is −0.11, with z along the axis of Vzz. These counts move charge from anions to cations, so they compare only between sites with like neighbours, and to about 0.03 electron. A positive imbalance makes Vzz more positive, but uneven p orbitals, which aren't counted, often outweigh it.", "At S, a coarser mesh of k-points may change the gradient by up to a quarter, or by 0.04 × 10²¹ V/m² where it is small.", "The remaining notes are on the crystal's structure and ground state.", "The crystal lies 50 meV per atom above another structure of this formula, one from the Materials Project in space group P6_3/mmc."]}, "run_times": {"this_property": ["r²SCAN+rVV10 single point with electric field gradients, 2 runs (3 atoms): 4 s (6,912 k-points) and 8 s (19,652 k-points) on 16 vCPUs (AMD EPYC).", "r²SCAN+rVV10 single point (3 atoms, 4,000 k-points): 42 s on 4 vCPUs (Intel Xeon).", "Together these used 6.0 vCPU-minutes."]}}